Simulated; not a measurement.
{"formula": "K(H2SO4)(HSO4)", "space_group": "P2_1/c", "property": "elastic stiffness", "method": {"name": "r²SCAN, from the stresses under strains of about 1% with the atoms relaxed, at 0 K", "program": "dft", "known_error": "In our tests of r²SCAN on semiconductors and insulators without moments, the bulk modulus was typically 6% from the measured one (167 crystals), and the shear modulus 4%, mostly too high (57)."}, "notes": ["The constants are the independent ones, in Voigt's notation, with x along a and y in the plane of a and b.", "The first three moduli are a polycrystal's, as Hill's means of Reuss's and Voigt's bounds, and they give the sound speeds and the Debye temperature. The hydrostatic bulk modulus is a single crystal's, in the limit of zero pressure. The minimum conductivity is Cahill's estimate of what vibrations alone would carry in the same solid fully disordered, at high temperature, and isn't the crystal's.", "An elastically stable crystal can still have unstable vibrations.", "The remaining notes are on the crystal's structure and ground state.", "The gap in r²SCAN is typically 20 to 30% too narrow, by our tests."], "values": {"bulk_modulus_GPa": 16.5, "shear_modulus_GPa": 9.2, "young_modulus_GPa": 23.3, "poisson_ratio": 0.26, "elastically_stable": true, "elastic_constants_GPa": {"C11": 24.9, "C12": 11.7, "C13": 9.2, "C22": 30.8, "C23": 12.5, "C33": 27.2, "C44": 10.5, "C55": 9.3, "C66": 10.5, "C15": -1.2, "C25": 0.0, "C35": 1.7, "C46": -0.5}, "density_g_per_cm3": 2.22, "hydrostatic_bulk_modulus_GPa": 16.3, "bulk_modulus_bounds_GPa": [16.3, 16.6], "shear_modulus_bounds_GPa": [9.1, 9.4], "universal_anisotropy_index": 0.18, "bulk_over_shear_modulus": 1.79, "young_moduli_along_x_y_z_GPa": [19.3, 22.5, 20.7], "linear_compressibilities_along_x_y_z_per_TPa": [25.5, 13.9, 21.8], "longitudinal_sound_speed_km_per_s": 3.6, "transverse_sound_speed_km_per_s": 2.04, "mean_sound_speed_km_per_s": 2.26, "debye_temperature_K": 290, "minimum_lattice_thermal_conductivity_W_per_m_K": 0.79}, "structure": {"cell": {"a": 7.663, "b": 11.45, "c": 8.61, "beta": 112.01}, "sites": [["K", "4e", 0.1435, 0.2485, 0.0546], ["H", "4e", 0.2306, 0.5817, 0.4936], ["H", "4e", 0.2528, 0.62, 0.8496], ["H", "4e", 0.3537, 0.5703, 0.2026], ["S", "4e", 0.065, 0.4995, 0.2627], ["S", "4e", 0.4295, 0.7092, 0.0711], ["O", "4e", 0.0375, 0.6109, 0.755], ["O", "4e", 0.0506, 0.1032, 0.2741], ["O", "4e", 0.1923, 0.5006, 0.4552], ["O", "4e", 0.1914, 0.0074, 0.6698], ["O", "4e", 0.2608, 0.7237, 0.5466], ["O", "4e", 0.3992, 0.2281, 0.8961], ["O", "4e", 0.3932, 0.6318, 0.9154], ["O", "4e", 0.4674, 0.6245, 0.2186]], "relaxed_in": "r²SCAN", "starting_structure": "a calculated one from the Materials Project"}, "ground_state": {"method": "r²SCAN", "program": "dft", "energy_above_hull_meV_per_atom": 0, "magnetic_order": "none"}, "run_times": {"this_property": ["r²SCAN relaxation in a fixed cell for the elastic constants, 9 runs (56 atoms, 32 k-points): from 45 s (4 steps) to 94 s (9 steps) on 16 vCPUs (AMD EPYC), summing to 11 min."]}}